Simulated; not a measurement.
{"formula": "SrGe4O9", "space_group": "P321", "property": "surface energy and band edges", "of": {"face": "(0 2 -2 1)", "terminations": ["O, with Ge at 0.46 Å, O at 0.55 Å, 2 O at 0.80 Å, SrGe at 0.94 Å, half a plane of O at 1.11 Å and GeO at 1.23 Å beneath it as cut", "half a plane of O, with GeO at 0.40 Å, 2 O at 0.74 Å and Ge at 1.15 Å beneath it as cut"]}, "method": {"name": "r²SCAN on a slab", "program": "dft"}, "notes": ["The cut isn't flat, but goes round some atoms.", "The slab's two sides differ, so its energy and stress are their means, and any pair of numbers is in the order of the terminations.", "The slab is bare and stoichiometric. A learned potential (PET-OMat) chose its cut.", "The remaining notes are on the crystal's structure and ground state.", "The gap in r²SCAN is typically 20 to 30% too narrow, by our tests."], "caution": "Some of these results are doubtful; see the notes after them.", "structure": {"cell": {"a": 11.376, "c": 4.77}, "sites": [["Sr", "3e", 0.3273, 0, 0], ["Ge", "1a", 0, 0, 0], ["Ge", "2d", "1/3", "2/3", 0.1077], ["Ge", "3f", 0.8204, 0, 0.5], ["Ge", "6g", 0.1499, 0.659, 0.6008], ["O", "3f", 0.5111, 0, 0.5], ["O", "6g", 0.0608, 0.1545, 0.237], ["O", "6g", 0.1101, 0.785, 0.7057], ["O", "6g", 0.1799, 0.5776, 0.8787], ["O", "6g", 0.2499, 0.5106, 0.3287]], "relaxed_in": "r²SCAN", "starting_structure": "a measured one from the Crystallography Open Database", "slab": {"atoms": 210, "thickness_A": 17.1, "surface_cell": {"a": 11.38, "b": 14.85, "gamma": 67.5}}}, "values": {"mean_surface_energy_J_per_m2": null, "ionisation_energy_eV": null, "electron_affinity_eV": null}, "ground_state": {"method": "r²SCAN", "program": "dft", "energy_above_hull_meV_per_atom": 0, "magnetic_order": "none"}, "notes_on_the_results": {"notes": ["As cut, the slab has an electric field inside, from a polar cut or from charge that passes between its sides, and it wasn't relaxed. Another termination of this face needn't have one. Such a field tilts a slab's levels, and makes its energy depend on its thickness. So its figures are unreliable, and none is given as a value.", "The cut breaks 7.1 Ge–O (1.74 to 1.91 Å) and 4.5 Sr–O (2.61 to 2.99 Å) bonds per nm², besides 1.9 Sr–O (3.17 Å) contacts, for the two new faces together."], "on_the_method": {"known_error": "None applies, since it gives no value."}}, "run_times": {"this_property": ["The learned potential PET-OMat, first guess at the structure, which DFT may not use (42 atoms): 8 s on 4 vCPUs (Intel Xeon).", "The learned potential PET-OMat, screening and relaxations of candidate slabs, 7 runs: from 9 s (at most 128 atoms) to 8.5 min (at most 200 atoms, 3 faces) on 16 vCPUs, summing to 31 min.", "r²SCAN single point, 15 runs: from 24 s (42 atoms, 36 k-points) to 17 min (210 atoms, 25 k-points, cell with vacuum) on 16 vCPUs (AMD EPYC), summing to 79 min.", "r²SCAN single point, 4 runs (42 atoms): from 26 s (24 k-points) to 57 s (28 k-points) on 4 vCPUs (AMD EPYC), summing to 2.7 min.", "r²SCAN single point (252 atoms, 20 k-points, cell with vacuum): 21 min on 32 vCPUs (Intel Xeon).", "r²SCAN relaxation in a fixed cell, 2 runs (8 k-points, cell with vacuum): 72 s (84 atoms, 8 steps) and 2.4 min (126 atoms, 9 steps) on 16 vCPUs (AMD EPYC).", "r²SCAN single point with band energies (126 atoms, 10 k-points, bands at 18 k-points, cell with vacuum): 4.4 min on 16 vCPUs (AMD EPYC).", "r²SCAN single point with band energies, 2 runs (42 atoms, bands at 1 k-point): 23 s (16 k-points) and 24 s (20 k-points) on 4 vCPUs (AMD EPYC).", "HSE06 single point with band energies (42 atoms, 16 k-points, bands at 2 k-points): 1.8 min on 16 vCPUs (AMD EPYC).", "HSE06 single point (84 atoms, 6 k-points, cell with vacuum): 67 min on 16 vCPUs (AMD EPYC).", "Together these used 61 vCPU-hours.", "These runs were for 5 cuts of its faces together."]}}